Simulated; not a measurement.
{"formula": "SrMoON2", "space_group": "P2_1/c", "property": "band gap", "method": {"name": "HSE06, without phonons or spin–orbit coupling, but for the values that name the coupling", "program": "dft", "known_error": "In our tests on 150 semiconductors to which it gave 1 to 4 eV, HSE06 missed the measured gap by 0.3 eV on average, and was up to about 1 eV too narrow in ionic ones."}, "structure": {"cell": {"a": 8.027, "b": 8.225, "c": 11.302, "beta": 135.06}, "sites": [["Sr", "4e", -0.0045, 0.23, 0.5002], ["Sr", "4e", 0.4758, 0.2451, 0.9953], ["Mo", "4e", 0.0373, 0.5263, 0.2803], ["Mo", "4e", 0.4833, 0.0208, 0.2622], ["O", "4e", 0.2467, 0.0255, 0.755], ["O", "4e", 0.2405, 0.0367, 0.5076], ["N", "4e", 0.0369, 0.7418, 0.2734], ["N", "4e", 0.2647, 0.004, 0.2671], ["N", "4e", 0.2413, 0.0123, 0.002], ["N", "4e", 0.4702, 0.7334, 0.2274]], "relaxed_in": "r²SCAN", "starting_structure": "a calculated one from the Open Quantum Materials Database"}, "values": {"band_gap_eV": 1.49, "gap_type": "direct", "valence_top_at": "Γ", "conduction_bottom_at": "Γ", "least_direct_gap_eV": 1.49, "band_gap_with_spin_orbit_eV": 1.48}, "ground_state": {"method": "r²SCAN", "program": "dft", "energy_above_hull_meV_per_atom": 6, "band_gap_eV": 0.84, "magnetic_order": "none"}, "notes_on_the_results": {"notes": ["The gap with spin–orbit coupling is HSE06's, less the 0.01 eV that the coupling takes from the gap in r²SCAN on this structure."]}, "run_times": {"this_property": ["HSE06 single point with band energies (40 atoms, 36 k-points, bands at 2 k-points): 91 s on 32 vCPUs (Intel Xeon).", "r²SCAN+SOC single point with band energies (40 atoms, 36 k-points, with a search for the band edges over many further k-points): 87 s on 16 vCPUs (Intel Xeon).", "Together these used 72 vCPU-minutes.", "Of these, the runs added for a study of the band edges with spin–orbit coupling (methods run: r²SCAN+SOC) used 23 vCPU-minutes.", "A calculation may also rest on runs that weren't added for it."]}}